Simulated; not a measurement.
{"material": "Fm-3m Cu(100) on Fm-3m LaTe(100)", "family": "joints between two conductors", "design": {"substrate": "LaTe", "film": "Cu", "fit": 1}, "method": "One abrupt interface between two stoichiometric slabs in vacuum, at 0 K, with the film strained to the substrate. Indices are on the axes of each space group's standard setting. Each crystal was relaxed beforehand in r²SCAN+rVV10 in VASP. The learned potential PET-MAD ranked its faces and endings, and with D3 chose the arrangement, and but for magnetic metals and some other magnets set the film's thinning and inner displacements and each slab's far face, which DFT holds as they are. r²SCAN+rVV10 in our DFT code (PAW, 480 eV, dipole correction) relaxed up to 6 Å on each side of the interface, and the same atoms of each slab alone, for up to three pairs of endings. The values are those of the pair with the highest work of separation less the cost of its two cuts, which is the potential's less what the bare slabs gain in DFT.", "check_against_measurements": {"summary": "The works were compared with published values for 30 pairs. The 6 pairs of solid elements, whose values rest on estimated surface energies, were 0.27 J/m² off (root mean square), but the 24 of a metal on a carbide, nitride or boride, mostly measured as liquid drops and then raised by 28% (the median by which the solid metals' calculated surface energies exceed their liquids' measured surface tensions), were 1.3 J/m² too high on average, and their differences hardly beat predicting none (1.15 against 1.26 J/m²). The work functions of 41 faces, nearly all of elements, were 0.31 eV off, and 0.11 eV too low on average. Works between other compounds, and the distance, are unchecked. About a fifth of the library was added after this comparison: most of its magnets, ordered alloys and semimetals, every crystal of over 24 atoms, and those with Pr, Nd or a noble gas.", "properties": {"work of separation": {"bar": "missed, with an error in a change of 1.18 J/m², against a bar of 0.45 and 1.44 for predicting no change", "least_change_taken_as_resolved": "1.45 J/m²"}, "contact potential": {"bar": "missed, with an error in a change of 0.41 eV, against a bar of 0.30 and 0.82 for predicting no change", "least_change_taken_as_resolved": "0.45 eV"}}}, "warnings": ["Nothing tests how far the two crystals would react in time, or whether this interface could be grown. Other faces, endings or oxygen contents can give very different values."], "substrate": {"formula": "LaTe", "space_group": "Fm-3m", "lattice_lengths_A": [6.466, 6.466, 6.466], "face": "(100)", "cells_in_the_ending": 1, "outer_planes_before_relaxing": "LaTe, LaTe at 3.2 Å", "on_the_relaxed_bare_face": "each element's outermost atom lies at a depth of 0.0 Å for Te and 0.5 Å for La", "bare_work_function_eV": 2.85}, "film": {"formula": "Cu", "space_group": "Fm-3m", "lattice_lengths_A": [3.569, 3.569, 3.569], "face": "(100)", "cells_in_the_ending": 1, "outer_planes_before_relaxing": "Cu, Cu at 1.8 Å", "note": "The lattice lengths are the unstrained crystal's, and the bare levels the strained film's.", "bare_work_function_eV": 4.58}, "fit": "13 cells of Cu(100) on 4 of LaTe(100), with [05-1] along [011], in 83.6 Å² and 123 atoms; the film is strained by +0.5% and +0.5% in the plane and −0.7% along its normal", "values": {"work_of_separation_J_per_m2": 1.64, "shortest_distance_across_A": 2.67, "contact_potential_eV": 1.74}, "standard_errors": {}, "definitions": {"work_of_separation_J_per_m2": "The energy to part the interface into two relaxed slabs, with the film still strained.", "shortest_distance_across_A": "The shortest distance between an atom of the substrate and one of the film.", "contact_potential_eV": "The film's work function less the substrate's, on the bare faces that join."}, "search": ["the learned potential PET-MAD, with D3's dispersion, relaxed 32 placings, and has a work of separation of 1.62 J/m² for this one", "LaTe ends, before relaxing and in one cell of its face, in LaTe, LaTe at 3.2 Å"], "other_endings": [], "bonding": "shortest distance across 2.67 Å (Cu–Te, the film's atom first); contacts within 1.17 times their covalent radii and 0.7 Å of both atoms' shortest: Cu–Te 10.8 per nm² at 2.67–3.15 Å, Cu–La 14.3 per nm² at 2.76–3.25 Å", "structure": {"cell_A": [[9.145, 0.0, 0.0], [0.0, 9.145, 0.0], [0.0, 0.0, 36.0]], "symbols": "La Te La Te La Te La Te La Te La Te La Te La Te La Te La Te La Te La Te La Te La Te La Te La Te Cu Cu Cu Cu Cu Cu Cu Cu Cu Cu Cu Cu Cu Cu Cu Cu Cu Cu Cu Cu Cu Cu Cu Cu Cu Cu Cu Cu Cu Cu Cu Cu Cu Cu Cu Cu Cu Cu Cu Cu Cu Cu Cu Cu Cu Cu Cu Cu Cu Cu Cu Cu Cu Cu Cu Cu Cu Cu Cu Cu Cu Cu Cu Cu Cu Cu Cu Cu Cu Cu Cu Cu Cu Cu Cu Cu Cu Cu Cu Cu Cu Cu Cu Cu Cu Cu Cu Cu Cu Cu Cu", "substrate_atoms": 32, "positions_from_the_learned_potential_A": [[2.3, 2.28, 6.96], [0.02, 9.14, 6.55], [0.01, 9.14, 9.88], [2.29, 2.28, 10.03], [2.3, 2.23, 13.14], [9.12, 0.0, 13.22], [0.02, 9.12, 16.53], [2.27, 2.3, 16.38], [2.3, 6.85, 6.96], [0.02, 4.56, 6.55], [0.01, 4.57, 9.88], [2.29, 6.85, 10.03], [2.29, 6.9, 13.19], [0.04, 4.56, 13.22], [9.13, 4.59, 16.52], [2.29, 6.82, 16.5], [6.87, 2.28, 6.96], [4.59, 9.14, 6.55], [4.58, 9.14, 9.88], [6.87, 2.28, 10.03], [6.84, 2.33, 13.09], [4.61, 9.13, 13.22], [4.53, 0.0, 16.51], [6.86, 2.27, 16.25], [6.87, 6.85, 6.96], [4.59, 4.56, 6.55], [4.58, 4.57, 9.88], [6.87, 6.85, 10.03], [6.86, 6.81, 13.14], [4.53, 4.58, 13.21], [4.57, 4.57, 16.5], [6.83, 6.88, 16.39], [6.09, 5.92, 29.45], [5.74, 7.68, 27.75], [6.09, 5.93, 25.98], [5.74, 7.68, 24.24], [6.09, 5.92, 22.5], [5.74, 7.65, 20.74], [6.11, 5.89, 18.92], [0.46, 6.63, 29.45], [0.11, 8.38, 27.75], [0.47, 6.63, 25.98], [0.11, 8.39, 24.24], [0.47, 6.63, 22.5], [0.12, 8.36, 20.74], [0.45, 6.65, 18.95], [7.5, 8.03, 29.45], [7.15, 0.65, 27.75], [7.5, 8.04, 25.98], [7.15, 0.65, 24.24], [7.5, 8.03, 22.51], [7.15, 0.65, 20.78], [7.47, 8.06, 18.93], [3.98, 7.33, 29.45], [3.63, 9.09, 27.75], [3.98, 7.33, 25.98], [3.63, 9.09, 24.24], [3.98, 7.33, 22.5], [3.62, 9.08, 20.74], [4.0, 7.32, 18.96], [1.87, 8.74, 29.45], [1.52, 1.35, 27.75], [1.87, 8.74, 25.98], [1.52, 1.35, 24.24], [1.87, 8.73, 22.5], [1.55, 1.36, 20.75], [1.89, 8.76, 18.98], [8.91, 1.0, 29.45], [8.55, 2.76, 27.75], [8.91, 1.0, 25.98], [8.56, 2.76, 24.24], [8.92, 0.99, 22.5], [8.56, 2.76, 20.77], [8.89, 1.0, 19.13], [6.8, 2.4, 29.45], [6.44, 4.16, 27.75], [6.8, 2.41, 25.98], [6.45, 4.17, 24.24], [6.8, 2.41, 22.51], [6.44, 4.17, 20.78], [6.79, 2.42, 18.9], [5.39, 0.29, 29.45], [5.04, 2.05, 27.75], [5.39, 0.3, 25.98], [5.04, 2.06, 24.24], [5.38, 0.28, 22.5], [5.03, 2.05, 20.77], [5.4, 0.3, 19.13], [3.28, 1.7, 29.45], [2.93, 3.46, 27.75], [3.28, 1.7, 25.98], [2.93, 3.46, 24.24], [3.28, 1.7, 22.5], [2.89, 3.46, 20.74], [3.32, 1.72, 18.92], [1.17, 3.11, 29.45], [0.82, 4.87, 27.75], [1.17, 3.11, 25.98], [0.82, 4.87, 24.24], [1.17, 3.11, 22.51], [0.84, 4.88, 20.73], [1.14, 3.07, 18.94], [8.2, 4.52, 29.45], [7.85, 6.27, 27.75], [8.2, 4.52, 25.98], [7.85, 6.28, 24.24], [8.21, 4.53, 22.5], [7.85, 6.31, 20.75], [8.2, 4.52, 19.14], [4.68, 3.81, 29.45], [4.33, 5.57, 27.75], [4.69, 3.81, 25.98], [4.34, 5.57, 24.24], [4.67, 3.82, 22.5], [4.32, 5.59, 20.74], [4.68, 3.81, 19.14], [2.57, 5.22, 29.45], [2.22, 6.98, 27.75], [2.58, 5.22, 25.98], [2.23, 6.98, 24.24], [2.58, 5.22, 22.5], [2.22, 6.97, 20.73], [2.56, 5.19, 18.93]], "relaxed_positions_A": [[2.3, 2.28, 6.96], [0.02, 9.14, 6.55], [0.01, 9.14, 9.88], [2.29, 2.28, 10.03], [2.28, 2.3, 13.18], [9.16, -0.01, 13.2], [-0.0, 9.15, 16.52], [2.28, 2.29, 16.4], [2.3, 6.85, 6.96], [0.02, 4.56, 6.55], [0.01, 4.57, 9.88], [2.29, 6.85, 10.03], [2.29, 6.84, 13.22], [-0.01, 4.58, 13.2], [9.14, 4.58, 16.52], [2.29, 6.85, 16.54], [6.87, 2.28, 6.96], [4.59, 9.14, 6.55], [4.58, 9.14, 9.88], [6.87, 2.28, 10.03], [6.87, 2.27, 13.13], [4.56, 9.14, 13.2], [4.57, 0.01, 16.52], [6.86, 2.29, 16.26], [6.87, 6.85, 6.96], [4.59, 4.56, 6.55], [4.58, 4.57, 9.88], [6.87, 6.85, 10.03], [6.85, 6.87, 13.18], [4.58, 4.57, 13.2], [4.57, 4.57, 16.51], [6.85, 6.87, 16.4], [6.09, 5.92, 29.51], [5.74, 7.68, 27.81], [6.1, 5.92, 26.04], [5.75, 7.68, 24.3], [6.09, 5.92, 22.54], [5.75, 7.65, 20.78], [6.11, 5.88, 18.96], [0.47, 6.62, 29.51], [0.11, 8.38, 27.81], [0.47, 6.62, 26.04], [0.12, 8.38, 24.3], [0.47, 6.62, 22.54], [0.13, 8.36, 20.76], [0.45, 6.65, 18.99], [7.5, 8.03, 29.51], [7.15, 0.64, 27.81], [7.5, 8.03, 26.04], [7.15, 0.64, 24.3], [7.51, 8.03, 22.54], [7.15, 0.65, 20.8], [7.48, 8.06, 18.97], [3.98, 7.33, 29.51], [3.63, 9.08, 27.81], [3.99, 7.33, 26.04], [3.63, 9.09, 24.3], [3.98, 7.33, 22.54], [3.62, 9.07, 20.77], [4.0, 7.31, 19.0], [1.87, 8.73, 29.51], [1.52, 1.35, 27.81], [1.88, 8.74, 26.04], [1.52, 1.35, 24.3], [1.88, 8.73, 22.54], [1.55, 1.35, 20.78], [1.9, 8.76, 19.02], [8.91, 0.99, 29.51], [8.56, 2.75, 27.81], [8.91, 1.0, 26.04], [8.56, 2.76, 24.3], [8.92, 0.99, 22.54], [8.56, 2.75, 20.8], [8.9, 1.0, 19.15], [6.8, 2.4, 29.51], [6.45, 4.16, 27.81], [6.8, 2.4, 26.04], [6.45, 4.16, 24.3], [6.8, 2.4, 22.54], [6.45, 4.17, 20.8], [6.79, 2.41, 18.93], [5.39, 0.29, 29.51], [5.04, 2.05, 27.81], [5.39, 0.29, 26.04], [5.04, 2.05, 24.3], [5.39, 0.28, 22.54], [5.04, 2.05, 20.8], [5.4, 0.29, 19.16], [3.28, 1.7, 29.51], [2.93, 3.46, 27.81], [3.28, 1.7, 26.04], [2.93, 3.46, 24.3], [3.29, 1.7, 22.54], [2.9, 3.45, 20.77], [3.33, 1.71, 18.95], [1.17, 3.1, 29.51], [0.82, 4.86, 27.81], [1.17, 3.11, 26.04], [0.82, 4.87, 24.3], [1.17, 3.11, 22.54], [0.84, 4.88, 20.76], [1.14, 3.08, 18.98], [8.2, 4.51, 29.51], [7.85, 6.27, 27.81], [8.21, 4.51, 26.04], [7.86, 6.27, 24.3], [8.22, 4.52, 22.54], [7.85, 6.3, 20.78], [8.21, 4.51, 19.16], [4.69, 3.81, 29.51], [4.34, 5.57, 27.81], [4.69, 3.81, 26.04], [4.34, 5.57, 24.3], [4.68, 3.82, 22.54], [4.32, 5.59, 20.77], [4.69, 3.81, 19.17], [2.58, 5.21, 29.51], [2.23, 6.97, 27.81], [2.58, 5.22, 26.04], [2.23, 6.98, 24.3], [2.58, 5.22, 22.54], [2.23, 6.97, 20.78], [2.56, 5.19, 18.98]], "largest_force_eV_per_A": 0.044}, "run_times": ["structure search with the learned potential PET-MAD and D3 (123 atoms): 141 s on 16 vCPUs (AMD EPYC).", "r²SCAN+rVV10 relaxation of a slab in our DFT code, 3 runs (32 to 123 atoms): 21 to 488 s each on 16 vCPUs (AMD EPYC).", "r²SCAN+rVV10 single point of a slab in our DFT code, 3 runs (32 to 123 atoms): 19 to 426 s each on 16 vCPUs (AMD EPYC, Intel Xeon)."]}